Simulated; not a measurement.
{"formula": "ScNbCo2", "space_group": "P4/mmm", "property": "magnetic moments under pressure", "method": {"name": "r²SCAN, from cells of slightly less and more volume with the shape and atoms relaxed, at 0 K", "program": "dft", "known_error": "In our tests of r²SCAN on three strongly magnetic metals, the net moment's fall with pressure was within 12% of the measured one in two of them, but three times too small in YFe₂, and in 29 crystals whose d ln m/d ln V was 1 or more, another meta-GGA found no magnetic order in half, and typically differed by a factor of two in the rest."}, "notes": ["The remaining notes are on the crystal's structure and ground state.", "r²SCAN can give a metal moments that are too large, or that the real one lacks, and can choose the wrong order."], "structure": {"cell": {"a": 3.091, "c": 6.342}, "sites": [["Sc", "1a", 0, 0, 0], ["Nb", "1b", 0, 0, 0.5], ["Co", "2h", 0.5, 0.5, 0.2684]], "relaxed_in": "r²SCAN", "starting_structure": "a calculated one from the Alexandria database"}, "values": {"log_moment_slope_with_log_volume": 1.16, "hydrostatic_bulk_modulus_GPa": 139}, "ground_state": {"method": "r²SCAN", "program": "dft", "energy_above_hull_meV_per_atom": 0, "magnetic_order": "ferromagnetic"}, "notes_on_the_results": {"notes": ["With 2% less and more volume (steps of 0.02 in ln V), and the shape and atoms relaxed, in the same magnetic order, the pressure changes by +2.89 and −2.67 GPa, which is a bulk modulus of 139 GPa. Each 1% of volume changes a by 0.33% and c by 0.34%.", "The integral of the spin density's size, which is 0.96 μB per atom, changes by −2.25% when squeezed and by +2.37% when stretched, so d ln m/d ln V is 1.16. The net moment changes by 0.000 and −0.001 μB per formula unit."]}, "run_times": {"this_property": ["r²SCAN relaxation in a fixed cell, 5 runs (4 atoms, 3,388 k-points, spin-polarised): from 8 s (1 step) to 30 s (3 steps) on 16 vCPUs, summing to 1.8 min."]}}